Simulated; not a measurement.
{"formula": "MoO(PO4)", "space_group": "Pnma", "property": "a calculation that gave no result", "of": {"calculation": "magnetocrystalline anisotropy", "settings": {"functional": "r2SCAN", "self-consistent": false}}, "method": {"name": "magnetocrystalline anisotropy, for the crystal as relaxed in r²SCAN+U (U = 2.7 eV on Mo)", "program": "dft"}, "notes": ["The remaining notes are on the crystal's structure and ground state.", "The gap in r²SCAN+U may be too narrow, but a U on Mo or W can also open a gap in a crystal that is really a metal.", "r²SCAN+U can choose the wrong magnetic order, or give one to a crystal that really has none.", "A U can give moments to a compound with one d electron that really has none, as it does the metal SrVO₃, and VO₂, whose ions really pair."], "caution": "The crystal's structure or ground state is in some doubt; see the notes after the results.", "structure": {"cell": {"a": 7.632, "b": 6.366, "c": 7.38}, "sites": [["Mo", "4c", 0.1717, 0.25, 0.227], ["P", "4c", 0.3765, 0.25, 0.6204], ["O", "4c", 0.0474, 0.25, 0.9901], ["O", "4c", 0.2182, 0.25, 0.4933], ["O", "4c", 0.3871, 0.25, 0.1719], ["O", "8d", 0.1289, 0.5581, 0.2456]], "relaxed_in": "r²SCAN+U (U = 2.7 eV on Mo)", "starting_structure": "a calculated one from the Alexandria database"}, "ground_state": {"method": "r²SCAN+U", "program": "dft", "energy_above_hull_meV_per_atom": 8, "magnetic_order": "antiferromagnetic"}, "notes_on_the_results": {"notes": ["The anisotropy is not settled, since the spins' response to spin–orbit coupling could not be solved in second variation. Self-consistent runs, which don't need that response, weren't made.", "The remaining notes are on the crystal's structure and ground state.", "The crystal lies 8 meV per atom above another structure of this formula, one from the Materials Project in space group P4/n."]}, "run_times": {"this_calculation": ["r²SCAN single point with force-theorem magnetic anisotropy, stopped by an error (28 atoms, 36 k-points, spin-polarised): 78 s on 16 vCPUs (AMD EPYC).", "r²SCAN single point (28 atoms, 36 k-points, spin-polarised): 77 s on 4 vCPUs (AMD EPYC).", "r²SCAN single point (28 atoms, 54 k-points, spin-polarised): 50 s on 16 vCPUs (AMD EPYC).", "pymatgen, Ewald sums of magnetic dipoles: 1 s on 4 vCPUs (Intel Xeon).", "Together these used 39 vCPU-minutes."]}}